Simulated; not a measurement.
{"formula": "Ca3Pd2Ag3", "space_group": "P-62m", "property": "Bader charges", "method": {"name": "r²SCAN, with Bader's analysis of the density", "program": "our DFT code", "known_error": "In our tests on over 100 crystals, our DFT code's and VASP's mean charges of an element differed by 0.01 e in the median, and by about 0.3 e at most, in perchlorates, where our DFT code's match a calculation with all the electrons."}, "notes": ["A Bader charge is not an oxidation state: in a salt it's usually smaller, and in an alloy it also counts how the atoms share the space.", "Our own script averages the atoms' charges, and gives any maximum of the density on a bond between two like atoms of a non-metal or metalloid to those atoms.", "Electrons between the atoms, as in an electride, count as an atom's unless the density has a maximum there."], "structure": {"cell": {"a": 7.159, "c": 4.018}, "sites": [["Ca", "3f", 0.3946, 0, 0], ["Pd", "2d", "1/3", "2/3", 0.5], ["Ag", "3g", 0.7672, 0, 0.5]], "relaxed_in": "r²SCAN", "starting_structure": "a calculated one from the Alexandria database"}, "values": {"mean_charges_e": {"Ca": 1.38, "Pd": -1.16, "Ag": -0.6}, "mean_basin_volumes_Å3": {"Ca": 14.0, "Pd": 27.3, "Ag": 27.2}}, "ground_state": {"method": "r²SCAN", "program": "our DFT code", "energy_above_hull_meV_per_atom": 26, "magnetic_order": "none"}, "run_times": {"this_property": ["Our DFT code, r²SCAN single point with Bader charges (8 atoms, 637 k-points): 22 s on 4 vCPUs (AMD EPYC)."]}}